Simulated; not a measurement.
{"formula": "CeAl2", "space_group": "Fd-3m", "property": "relaxed structure and ground state", "method": {"name": "r²SCAN+D3", "program": "dft", "in_general": "The crystal is relaxed with density functional theory in a plane-wave PAW code, using r²SCAN+D3, with spin. That is r²SCAN, a meta-GGA functional, with the D3(BJ) correction for dispersion forces. DFT starts from a learned potential's guess (PET-MAD or PET-OMat) where that lies near the starting structure, and from the starting structure too where the guess goes far. A few collinear magnetic orders are tried wherever a moment survives, and the relaxation keeps the starting symmetry unless such an order lowers it. All this is at 0 K, for perfectly ordered crystals, without zero-point energy, spin–orbit coupling or a Hubbard U. D3 adds an attraction between pairs of atoms, whose strength goes by their elements and their numbers of neighbours. It is used with Becke–Johnson damping and without its three-body term. D4 has one, but its pair terms differ too, since they depend on charges and have other fitted numbers. In the binding between layers, chains or molecules, that difference outweighed the triples in about half of 38 crystals that we compared. For some elements the pairs' strength can change abruptly with the number of neighbours, which put steps of up to 75 meV per atom in the energies of their measured crystals as we scaled the cells. Such steps turned up with Cr, Mn, Fe, Co, Ni, Ge, Mo, Tc, Ru, Pd, In, Sn, W, Re, Tl and Pb, though seldom with some of them."}, "notes": ["r²SCAN leaves the 4f electron of trivalent Ce at the Fermi level, which can make an insulator a metal. A partly filled 4f shell has several states in r²SCAN, and a calculation can end in one that is up to 0.1 eV per atom above the lowest."], "caution": "Some of these results are doubtful; see the notes after them.", "structure": {"origin_choice": 2, "cell": {"a": 7.932}, "sites": [["Ce", "8a", 0.125, 0.125, 0.125], ["Al", "16d", 0.5, 0.5, 0.5]], "relaxed_in": "r²SCAN+D3", "starting_structure": "a measured one from the Crystallography Open Database", "before_relaxation": {"space_group": "Fd-3m", "origin_choice": 2, "cell": {"a": 8.05}, "sites": [["Ce", "8a", 0.125, 0.125, 0.125], ["Al", "16d", 0.5, 0.5, 0.5]]}}, "values": {"volume_Å3_per_atom": 20.8, "density_g_per_cm3": 5.17, "formation_energy_eV_per_atom": -0.496, "band_gap_eV": 0.0, "magnetic_order": "ferromagnetic", "net_spin_moment_μB_per_formula_unit": 1.06, "largest_atomic_spin_moment_μB": 0.91}, "measured": ["Measured at an unlisted temperature: a = 8.050 Å (Lees and Coles, Journal of Magnetism and Magnetic Materials 116, 386, 1992; COD 1540243). The relaxed volume is 4.3% smaller."], "notes_on_the_results": {"notes": ["Relaxed CeAl₂: space group Fd-3m, 6 atoms in the primitive cell, 20.80 Å³ per atom, 5.17 g/cm³", "Neighbours: Ce has 12 Al at 3.29 Å and 4 Ce at 3.43 Å. Al has 6 Al at 2.80 Å and 6 Ce at 3.29 Å [icosahedron].", "Formation energy: −0.496 eV per atom, from fcc Ce (space group Fm-3m) and fcc Al (space group Fm-3m).", "Magnetism: undecided, since an order that lay near or below parallel spins in rougher runs has no final run on this structure. The results here are for the lowest that has one, which is ferromagnetic, with a net moment of 1.06 μB per formula unit (μ₀M = 0.198 T). The moments within atomic spheres, whose radii are about 0.4 of each atom's shortest bond and so grow with it, are Ce 0.91 μB.", "This is the lowest state found from eight collinear starts. On the structure to which parallel spins first relaxed, rougher runs with fewer k-points give the states these energies in meV per Ce, by the share of Ce–Ce pairs that are opposed: 1/4 at 3.42 Å, half at 5.59 Å and 7/12 at 6.55 Å, −31; half at 3.42 Å, half at 5.59 Å and half at 6.55 Å, −18.5; 1/4 at 3.42 Å, half at 5.59 Å and 3/4 at 6.55 Å, −2.9; parallel, 0. With each relaxed and with the full k-points, the best other state lies 7.9 meV per Ce higher. The list leaves out further states, from +1.5 up.", "Parallel spins gain 46 meV per Ce by a distortion that changes the crystal's symmetry, to which an opposed order led. Much of that gain may come from another filling of the f orbitals, and not from the atoms' moves.", "That distortion strains the crystal by up to 0.6%, which is averaged out in the structure above.", "Another order, which lay 18.5 meV per Ce below parallel spins in the rougher runs, has no final run on this state's structure. So their lead may be smaller, and none is counted.", "The list is from before parallel spins gained 46 meV per Ce, so its differences hold much of that gain, and aren't couplings of the spins.", "Band gap (r²SCAN+D3): none, so it is a metal. The density of states at the Fermi level, averaged over about 0.1 eV, is 1.04 per eV per atom. Its spin polarisation is 43%, in favour of the majority spin."], "on_the_method": {"caveats": ["Another order, which lay 18.5 meV per Ce below parallel spins in the rougher runs, has no final run on this state's structure. So their lead may be smaller, and none is counted."]}}, "run_times": {"this_calculation": ["r²SCAN+D3 single point, 8 runs (6 atoms): from 15 s (7×7×7 k-mesh, light settings) to 75 s (7×7×7 k-mesh, spin-polarised, light settings) on 4 vCPUs, summing to 4.5 min.", "r²SCAN+D3 single point, 9 runs (spin-polarised): from 23 s (12 atoms, 256 k-points, light settings) to 8.6 min (24 atoms, 108 k-points, light settings) on 16 vCPUs, summing to 18 min.", "r²SCAN+D3 relaxation (6 atoms, 7×7×7 k-mesh, spin-polarised, 4 steps): 63 s on 4 vCPUs (Intel Xeon).", "r²SCAN+D3 relaxation, 4 runs (spin-polarised): from 2.5 min (12 atoms, 196 k-points, 5 steps) to 4.8 min (24 atoms, 200 k-points, 4 steps) on 16 vCPUs, summing to 15 min.", "r²SCAN+D3 single point with band energies (6 atoms, 9×9×9 k-mesh, bands at 280 k-points, spin-polarised): 25 s on 16 vCPUs (AMD EPYC).", "s-dftd3, D3 dispersion energies at several volumes (6 atoms): 1 s on 4 vCPUs (AMD EPYC).", "Together these used 9.4 vCPU-hours."]}}